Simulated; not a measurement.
{"formula": "La4Ag3Si", "space_group": "P4/mmm", "property": "orbital make-up of the electronic states", "method": {"name": "r²SCAN, with Löwdin's projections of the states", "program": "our DFT code", "known_error": "In our tests on 61 crystals, our DFT code and VASP agreed within 0.05 eV on a centre and 1 point on a share nine times in ten, but another choice of orbitals often changes a share by 10 to 60% of itself, and typically moves a centre by 0.1 eV, or by 0.3 for an early metal's d and 0.7 for a metal's p."}, "notes": ["Our DFT code projects the states on free atoms' orbitals, made orthogonal by Löwdin's method, and our own script averages over energy, so counts and shares are approximate.", "A shell's centre is the mean energy of the middle 80% of its filled states, over all its element's atoms, and its marks are the means around their 10% and 90% points. Its count includes its share of the bonds, so a formally empty shell has one too.", "Energies are from the Fermi level, and states are counted down to −12 eV, or −17 for La 5d and Si 3p. A shell may have gaps between its marks, so its centre is a mean and needn't be a level. Weight in a distant band can pull a mark far out, and the centre too.", "Densities of states are of both spins, and are converged to about 5%, except beside narrow peaks and in dips. Those at the Fermi level are averaged over about 0.1 eV, so beside a steep edge they take in its tail.", "The rest of the states lies in shells that aren't named, such as most elements' outer s, or in no orbital, as between the atoms. Most metals' empty p shells aren't projected on, so their neighbours' counts and shares take in part of that weight.", "The d shell of La is wide enough to take in part of the neighbours' states, so its weight in the filled states and at the Fermi level can be too high.", "The f shell of La is empty in the free atom, so its count is mixed in from other states, and its weight in the filled states and at the Fermi level depends much on the projection."], "caution": "The crystal's structure or ground state is in some doubt; see the notes after the results.", "structure": {"cell": {"a": 3.845, "c": 14.762}, "sites": [["La", "2g", 0, 0, 0.1296], ["La", "2g", 0, 0, 0.3909], ["Ag", "1c", 0.5, 0.5, 0], ["Ag", "2h", 0.5, 0.5, 0.2522], ["Si", "1d", 0.5, 0.5, 0.5]], "relaxed_in": "r²SCAN", "starting_structure": "a calculated one from the Alexandria database"}, "values": {"filled_shells": {"La 5d": {"electrons_per_atom": 2.2, "centre_eV": -1.85, "lower_mark_eV": -5.3, "upper_mark_eV": -0.2}, "La 4f": {"electrons_per_atom": 0.2, "centre_eV": -1.33, "lower_mark_eV": -4.8, "upper_mark_eV": -0.1}, "Ag 4d": {"electrons_per_atom": 9.7, "centre_eV": -4.99, "lower_mark_eV": -5.2, "upper_mark_eV": -4.7}, "Si 3p": {"electrons_per_atom": 2.8, "centre_eV": -1.66, "lower_mark_eV": -3.0, "upper_mark_eV": -0.4}}, "states_at_the_fermi_level_per_eV_per_atom": 0.76, "mean_states_per_eV_per_atom_in_ranges_from_the_fermi_level": {"−1.5 to 0 eV": 0.65, "−0.3 to 0 eV": 0.89, "0 to 0.3 eV": 0.73, "0 to 1.5 eV": 1.12}, "shares_at_the_fermi_level_percent": {"La 5d": 67, "La 4f": 7, "Si 3p": 6, "Ag 4d": 3, "the rest": 17}, "states_at_the_fermi_level_per_eV_per_atom_of_its_element": {"La 5d": 1.02, "La 4f": 0.11, "Ag 4d": 0.068, "Si 3p": 0.35}}, "ground_state": {"method": "r²SCAN", "program": "our DFT code", "energy_above_hull_meV_per_atom": 63, "magnetic_order": "ferromagnetic", "kind_of_order_is_decided_in_this_method": false}, "notes_on_the_results": {"notes": ["Within 1.5 eV of the Fermi level the density of states, per eV and atom and averaged over about 0.1 eV, is highest (2.33) at the upper end of that range. Within 1.5 eV of the Fermi level it is lowest (0.41) at −1.00 eV.", "The remaining notes are on the crystal's structure and ground state.", "The magnetic order is undecided, since the lowest states are too close to rank with confidence. DFT often gives a metal weak moments that the real one lacks, so this one's may not be real."]}, "run_times": {"this_property": ["Our DFT code, r²SCAN single point with density of states (8 atoms, 243 k-points, 1,445-point k-mesh for the density of states, spin-polarised): 30 s on 16 vCPUs (AMD EPYC)."]}}